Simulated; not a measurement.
{"title": "Diffusion of Cd through Os, by vacancies", "series": ["Cd in elemental metals, on the host's site", "Guests in Os, on the host's site"], "method": "Plane-wave PAW DFT in our DFT code, in a neutral periodic cell of the ideal crystal, of fixed size, at 0 K, with no zero-point energy or spin–orbit coupling. The learned potential PET-OMat-S 1.0 proposed starting structures, and gives none of the values. r²SCAN relaxed them with quicker settings: a 3×3×2 k-mesh, a smearing of 0.2 eV, coarser grids, larger cores for a host's late metals, and plane waves that fade out around 390 eV. r²SCAN's energies are single points at those structures, on a 6×6×5 mesh (interpolated from a coarser one) with that cutoff at 570 eV and a search for lower electronic and magnetic states, and are extrapolated from a smearing of 0.1 eV to none. PBEsol, RPBE and optB86b-vdW gave single points on the coarse mesh, with spin only where r²SCAN has moments and with those structures stretched to each one's own lattice, and take r²SCAN's correction for the mesh.", "search": "The potential found 7 forms and tried 38 paths between them. r²SCAN then made 8 relaxations, screened the saddles that could matter by single points, and made 8 climbing-image elastic bands, from bent starts. No saddle's vibrations were calculated. The search allows one vacancy, within 4.9 Å of the guest, and at most one host atom on a wrong site, so it leaves out clusters of vacancies. This is diffusion through the perfect lattice, while in a real film grain boundaries are often much faster.", "definitions": "The migration barrier is the highest saddle of the lowest path found on which the guest can travel without end, over the defect's lowest form. The pair has to travel as a whole, so the vacancy must also get round the guest, or leave it and come back. A binding energy is positive where the two attract. The activation energies are the highest saddle over the lone guest on its site, with and without the cost of making the vacancy, and hold at low temperature while few guests are paired. But where a vacancy costs less than the binding energy, most guests on these sites are paired in equilibrium, so the one with equilibrium vacancies counts from the pair, and equals the migration barrier. Clusters aren't allowed for. A guest that prefers another sort of site has to pay that difference too. A removed host atom joins the host. A relaxation volume is by how much the defect would swell the crystal at a fixed shape (which the bulk modulus also assumes), and directions are on the conventional cell's three axes.", "known_errors": "Against measurements, the main method's activation energies were 7% off on average (0.23 eV, and at worst 32% too low, for Pt in Pt) for self-diffusion in 9 metals, and 6% off on average (0.22 eV, and at worst 17% too high, for Al in Zr) for 14 solutes in Ni, W, Ti and Zr. Differences between guests in one host were off by 0.28 eV, which is 74% of their mean size, and 10 of the 11 over 0.3 eV had the right sign. That misses our mark for the differences. The barrier wasn't checked apart from the other terms. In tests, a final mesh 1.6 times as dense moved 9 barriers by 0.01 eV on average (0.4% of their size, and 0.03 eV at most), and 21 vacancies' formation energies by 0.03 eV on average (1.4% of their size, and 0.13 eV at most). Cells of twice the size moved 14 barriers by 0.09 eV on average (3.0% of their size, and 0.39 eV at most), and 12 vacancies' formation energies by 0.07 eV on average (2.3% of their size, and 0.29 eV at most). VASP in our DFT code's place moved 7 barriers by 0.01 eV on average (0.3% of their size, and 0.02 eV at most), and 4 vacancies' formation energies by 0.01 eV on average (0.3% of their size, and 0.02 eV at most). The search can miss a lower path or form. Of 53 routes that a test searched again, twice as hard and with other potentials, 4 ended with a saddle or a resting form over 0.1 eV lower, and 2 with one that much higher, by up to 23% of the barrier. Binding energies are less sure in proportion. The denser mesh moved 7 of them by 0.03 eV on average (9% of their size, and 0.06 eV at most), and the larger cells moved 10 by 0.04 eV (10%, and 0.14 eV at most).", "host": {"name": "Os", "structure": "hexagonal close-packed", "space_group": "P6_3/mmc (194)", "r²SCAN lattice constants, Å": [2.738, 2.738, 4.318], "r²SCAN bulk modulus, GPa": 427, "supercell": "96 sites, at least 10.95 Å from their images"}, "values": {"migration barrier, eV": {"r²SCAN": 3.22, "PBEsol": 3.27, "RPBE": 3.0, "optB86b-vdW": 3.1}, "vacancy's formation energy, eV": {"r²SCAN": 3.27, "PBEsol": 3.48, "RPBE": 3.08, "optB86b-vdW": 3.31}, "activation energy with equilibrium vacancies, eV": {"r²SCAN": 5.82, "PBEsol": 6.07, "RPBE": 5.43, "optB86b-vdW": 5.77}, "binding energy of the lowest pair, eV": {"r²SCAN": 0.68, "PBEsol": 0.68, "RPBE": 0.65, "optB86b-vdW": 0.64}, "activation energy at a fixed concentration of vacancies, eV": {"r²SCAN": 2.54, "PBEsol": 2.59, "RPBE": 2.35, "optB86b-vdW": 2.46}, "r²SCAN binding energy of a pair 4.32 Å apart, partly with the quicker settings, eV": -0.06, "the path's highest hop that moves the guest": {"in which": "the guest moves 2.45 Å", "its top over the lowest pair, eV": {"r²SCAN": 1.22, "PBEsol": 1.28, "RPBE": 1.13, "optB86b-vdW": 1.2}}, "directions": "That barrier is for travel within the (0 0 1) plane or any equivalent. A vacancy that goes further than 4.9 Å from the guest wasn't tried, and might open more directions at that barrier.", "migration barrier in all three dimensions (an upper bound), eV": {"r²SCAN": 3.38, "PBEsol": 3.44, "RPBE": 3.16, "optB86b-vdW": 3.25}, "agreement": "r²SCAN, PBEsol, RPBE and optB86b-vdW put the migration barrier from 3.00 to 3.27 eV, a spread of 8% of r²SCAN's value."}, "rates": {"about": "Each is log₁₀ of a rate in s⁻¹, as ν exp(−E/kT) with that functional's energy. ν is 3.2 THz, the frequency in a sine-shaped well of the limiting hop's r²SCAN height, length and mass. That leaves out the entropy and the number of equivalent hops, which can add two or more decades, and an error of 0.1 eV is 0.75 decades at 400 °C.", "one pair's passages over the highest saddle": {"100 °C": {"r²SCAN": -31.0, "PBEsol": -31.6, "RPBE": -28.0, "optB86b-vdW": -29.4}, "400 °C": {"r²SCAN": -11.6, "PBEsol": -12.0, "RPBE": -10.0, "optB86b-vdW": -10.7}, "800 °C": {"r²SCAN": -2.6, "PBEsol": -2.8, "RPBE": -1.6, "optB86b-vdW": -2.1}}, "one guest atom's, with equilibrium vacancies": {"100 °C": {"r²SCAN": -66.0, "PBEsol": -69.5, "RPBE": -60.8, "optB86b-vdW": -65.4}, "400 °C": {"r²SCAN": -31.0, "PBEsol": -32.9, "RPBE": -28.1, "optB86b-vdW": -30.7}, "800 °C": {"r²SCAN": -14.8, "PBEsol": -16.0, "RPBE": -13.0, "optB86b-vdW": -14.6}}}, "the lowest form, in r²SCAN": {"form": "The guest is on a site of Os, 0.15 Å from its centre. Empty site: Os (2.5 Å from the guest).", "guest's nearest atoms' distances, Å": {"Os": [2.69, 2.69, 2.72, 2.72, 2.78, 2.78, 2.78, 2.84, 2.84, 2.86, 2.86]}, "guest's Bader charge, e": 0.39, "guest's Bader volume, Å³": 13.6, "guest's moment, μB": 0.0, "relaxation volume, Å³": 0.0, "atoms around the guest (x y z from it, Å)": "Os -1.49 -0.75 2.11; Os -0.10 1.66 2.11; Os 1.34 -2.36 -0.14; Os 2.72 0.02 -0.14; Os -1.46 -2.36 -0.11; Os 1.31 2.44 -0.11; Os 1.31 -0.76 -2.34; Os -1.46 -0.74 -2.33; Os -0.08 1.63 -2.33; Os -1.47 2.45 -0.12; Os -2.85 0.05 -0.12"}, "the highest saddle, in r²SCAN": {"on a hop in which": "an atom of Os moves 2.83 Å", "that atom's nearest atoms' distances, Å": {"Os": [2.37, 2.49, 2.49, 2.83, 2.83, 2.83, 2.83], "Cd": [2.64]}, "guest's nearest atoms' distances, Å": {"Os": [2.64, 2.73, 2.73, 2.73, 2.73, 2.78, 2.78, 2.78, 2.78, 2.79, 2.79]}, "guest's Bader charge, e": 0.33, "guest's Bader volume, Å³": 13.1, "guest's moment, μB": 0.0, "relaxation volume, Å³": 3.0, "atoms around the guest (x y z from it, Å)": "Os 2.28 -1.32 0.00; Os -1.35 -0.83 -2.22; Os 0.04 1.59 -2.22; Os -1.35 -0.83 2.22; Os 0.04 1.59 2.22; Os -2.78 -0.02 0.00; Os -1.37 2.42 0.00; Os -1.33 -2.44 0.00; Os 1.45 2.37 0.00; Os 1.40 -0.81 2.28; Os 1.40 -0.81 -2.28"}, "path": {"about": "Energies here are r²SCAN's with the quicker settings, over form A, which is the lowest with the final ones. These hops can be repeated without end, and each round advances the guest by 2.37 Å along [1 -1 0] on average.", "forms": {"A": {"energy, eV": 0.0, "form": "The guest is on a site of Os, 0.15 Å from its centre. Empty site: Os (2.5 Å from the guest)."}, "B": {"energy, eV": 0.12, "form": "The guest is on a site of Os, 0.14 Å from its centre. Empty site: Os (2.6 Å from the guest)."}, "C": {"energy, eV": 0.62, "form": "The guest is on a site of Os, 0.0 Å from its centre. Empty site: Os (4.7 Å from the guest)."}}, "hops": [{"from": "B", "to": "C", "in which": "an atom of Os moves 2.65 Å", "top, eV": 3.3}, {"from": "C", "to": "B", "in which": "an atom of Os moves 2.65 Å", "top, eV": 3.3}, {"from": "B", "to": "B", "in which": "an atom of Os moves 2.83 Å", "top, eV": 3.28}, {"from": "B", "to": "B", "in which": "the guest moves 2.45 Å", "top, eV": 1.26}]}, "run_times": ["r²SCAN relaxation of the perfect supercell, in our DFT code (96 atoms): 90 s on 16 vCPUs (AMD EPYC).", "r²SCAN single points at the full cutoff, on the fine mesh with a search for lower electronic states, and on the coarse mesh, in our DFT code, 2 runs (95 to 96 atoms): 1,422 to 1,762 s each on 16 vCPUs (AMD EPYC).", "single points in PBEsol, RPBE, optB86b-vdW, in our DFT code, 2 runs (95 to 96 atoms): 238 to 382 s each on 8 vCPUs (AMD EPYC).", "relaxations of a reference crystal or molecule in each functional, in our DFT code, 4 runs (2 atoms): 10 to 29 s each on 8 vCPUs (AMD EPYC, AMD EPYC 9755).", "a search for forms and paths with the learned potential PET-OMat-S 1.0, which only proposes structures (95 atoms): 212 s on 8 vCPUs (Intel Xeon).", "a stretch of the search for the lowest path, which is many r²SCAN relaxations and elastic bands, in our DFT code (95 atoms): 146 s on one H100.", "r²SCAN single points at the full cutoff, on the fine mesh with a search for lower electronic states, and on the coarse mesh, in our DFT code, 6 runs (95 to 96 atoms): 41 to 70 s each on one H100.", "single points in PBEsol, RPBE, optB86b-vdW, in our DFT code, 2 runs (95 to 96 atoms): 14 to 71 s each on one H100.", "a search for single sites' forms with the learned potential PET-OMat-S 1.0, which only proposes structures, 2 runs (95 to 96 atoms): 35 to 122 s each on 4 vCPUs (AMD EPYC, Intel Xeon).", "r²SCAN relaxations of one site, in our DFT code, 2 runs (95 to 96 atoms): 135 to 142 s each on 8 vCPUs (AMD EPYC, AMD EPYC 9755)."]}